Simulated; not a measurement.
{"material": "AlAs/ZnSe on Ge(110)", "family": "junctions between semiconductors of different families", "design": {"substrate": "Ge", "face": "110", "first": "AlAs", "second": "ZnSe"}, "junction": "AlAs/ZnSe on Ge(110)", "substrate": "Ge", "face": "110", "method": "VASP. Each layer is strained to the substrate's lattice and relaxed in r²SCAN+rVV10. Its band edges are HSE06's, plus the shift that spin–orbit coupling gives the valence edge in r²SCAN. A superlattice of the two, relaxed in r²SCAN, lines them up. An alloy's conduction edge is the centre of its lowest unfolded valley.", "check_against_measurements": {"summary": "Against 14 measured junctions between families, the barrier for holes missed by 0.38 eV on average and by up to 0.75. Ten have germanium or its tin alloy as one side, six of them from one laboratory, and all ten steps came out too large in size. Only two join a III–V to a II–VI, and both came out about 0.2 eV too small. The other two, with silicon and copper chloride, came out 0.6 eV too small, and silicon-rich layers were left out of these rules after that was seen. Ten were measured on (001), where the offset depends on the interface's make-up, and all were calculated on (110). Barriers for electrons missed by 0.34 on average, their changes were no better than predicting none, and the gaps weren't scored.", "properties": {"barrier for holes": {"bar": "missed, with values 0.38 eV off on average against a bar of 0.34, though its error in a change is 0.17 where predicting no change has 0.49", "least_change_taken_as_resolved": "0.65 eV"}}, "failed": {"barrier for electrons": "an error in a change of 0.34 eV, against a bar of 0.17 and 0.33 for predicting no change"}}, "limits": "The atoms are at rest and the interfaces abrupt. Each layer is taken as coherent and uniform, whether or not it could be grown so. This method's gaps are mostly too small, by up to about 0.3 eV in cubic III–V compounds, 0.5 in cubic II–VI ones and 0.9 in ZnO, so it can close a narrow gap that is really open. Real interfaces between families mix and dope each other, which is left out.", "definition": "A barrier is the step in energy that a carrier meets in passing from the first layer into the second, as the mean of the superlattice's two interfaces. For electrons it is the second layer's conduction edge less the first's, and for holes the first layer's valence edge less the second's.", "barriers_eV": {"HSE06": {"electrons": -0.171, "holes": 0.551}, "HSE06 with spin–orbit coupling": {"electrons": -0.171, "holes": 0.523}}, "alignment_as_calculated": "of type II, with electrons in the second layer and holes in the first, whose edges lie 1.80 eV apart, though its smaller barrier is near enough to zero for the method's error to change the type", "first_layer": {"material": "AlAs", "cell": "four atoms", "unstrained_a_by_Vegards_law_A": 5.665, "mean_strain_in_plane_percent": -0.26, "strain_along_growth_axis_percent": 0.2, "mean_tensile_stress_in_plane_GPa": -0.5, "mean_bond_lengths_A": {"Al–As": 2.45}, "band_gap_eV": {"HSE06": 2.061, "HSE06 with spin–orbit coupling": 1.967}, "HSE06_valleys_above_conduction_edge_eV": {"X": [0.01, 0.01, 0.0], "Δ": [0.16, 0.16, 0.15], "L": [0.87, 0.87, 0.82, 0.82], "Γ": [0.86]}, "r2SCAN_splitting_of_top_two_valence_bands_eV": 0.021, "structure_before_relaxing": {"cell_A": [[3.995, 0.0, 0.0], [0.0, 5.65, 0.0], [0.0, 0.0, 4.012]], "symbols": ["Al", "As", "Al", "As"], "positions_A": [[0.0, 0.0, 1.003], [0.0, 1.412, 3.009], [1.998, 2.825, 3.009], [1.998, 4.238, 1.003]]}, "structure_after_relaxing": {"cell_A": [[3.995, 0.0, 0.0], [0.0, 5.65, 0.0], [0.0, 0.0, 4.014]], "symbols": ["Al", "As", "Al", "As"], "positions_A": [[0.0, 0.002, 1.003], [-0.0, 1.411, 3.01], [1.998, 2.827, 3.01], [1.998, 4.236, 1.003]]}}, "second_layer": {"material": "ZnSe", "cell": "four atoms", "unstrained_a_by_Vegards_law_A": 5.647, "mean_strain_in_plane_percent": 0.05, "strain_along_growth_axis_percent": -0.03, "mean_tensile_stress_in_plane_GPa": 0.1, "mean_bond_lengths_A": {"Zn–Se": 2.446}, "band_gap_eV": {"HSE06": 2.442, "HSE06 with spin–orbit coupling": 2.319}, "HSE06_valleys_above_conduction_edge_eV": {"Γ": [0.0], "L": [1.22, 1.22, 1.22, 1.22], "X": [1.38, 1.38, 1.39], "Δ": [1.51, 1.51, 1.51]}, "r2SCAN_splitting_of_top_two_valence_bands_eV": 0.002, "structure_before_relaxing": {"cell_A": [[3.995, 0.0, 0.0], [0.0, 5.65, 0.0], [0.0, 0.0, 3.992]], "symbols": ["Zn", "Se", "Zn", "Se"], "positions_A": [[0.0, 0.0, 0.998], [0.0, 1.412, 2.994], [1.998, 2.825, 2.994], [1.998, 4.238, 0.998]]}, "structure_after_relaxing": {"cell_A": [[3.995, 0.0, 0.0], [0.0, 5.65, 0.0], [0.0, 0.0, 3.992]], "symbols": ["Zn", "Se", "Zn", "Se"], "positions_A": [[0.0, 0.0, 0.998], [0.0, 1.412, 2.994], [1.998, 2.825, 2.994], [1.998, 4.238, 0.998]]}}, "superlattice_before_relaxing": {"cell_A": [[3.995, 0.0, 0.0], [0.0, 5.65, 0.0], [0.0, 0.0, 32.023]], "symbols": ["Al", "As", "Al", "As", "Al", "As", "Al", "As", "Al", "As", "Al", "As", "Al", "As", "Al", "As", "Zn", "Se", "Zn", "Se", "Zn", "Se", "Zn", "Se", "Zn", "Se", "Zn", "Se", "Zn", "Se", "Zn", "Se"], "positions_A": [[3.995, 0.002, 1.003], [3.995, 1.411, 3.01], [1.998, 2.827, 3.01], [1.998, 4.236, 1.003], [3.995, 0.002, 5.017], [3.995, 1.411, 7.024], [1.998, 2.827, 7.024], [1.998, 4.236, 5.017], [3.995, 0.002, 9.031], [3.995, 1.411, 11.038], [1.998, 2.827, 11.038], [1.998, 4.236, 9.031], [3.995, 0.002, 13.045], [3.995, 1.411, 15.052], [1.998, 2.827, 15.052], [1.998, 4.236, 13.045], [3.995, 0.0, 17.053], [3.995, 1.412, 19.049], [1.998, 2.825, 19.049], [1.998, 4.238, 17.053], [3.995, 0.0, 21.045], [3.995, 1.412, 23.041], [1.998, 2.825, 23.041], [1.998, 4.238, 21.045], [3.995, 0.0, 25.037], [3.995, 1.412, 27.033], [1.998, 2.825, 27.033], [1.998, 4.238, 25.037], [3.995, 0.0, 29.029], [3.995, 1.412, 31.025], [1.998, 2.825, 31.025], [1.998, 4.238, 29.029]]}, "superlattice_after_relaxing": {"cell_A": [[3.995, 0.0, 0.0], [0.0, 5.65, 0.0], [0.0, 0.0, 32.023]], "symbols": ["Al", "As", "Al", "As", "Al", "As", "Al", "As", "Al", "As", "Al", "As", "Al", "As", "Al", "As", "Zn", "Se", "Zn", "Se", "Zn", "Se", "Zn", "Se", "Zn", "Se", "Zn", "Se", "Zn", "Se", "Zn", "Se"], "positions_A": [[3.995, 0.017, 1.056], [3.995, 1.487, 3.011], [1.998, 2.905, 3.023], [1.998, 4.286, 1.014], [3.995, 0.073, 5.018], [3.995, 1.482, 7.023], [1.998, 2.897, 7.034], [1.998, 4.307, 5.032], [3.995, 0.072, 9.027], [3.995, 1.482, 11.028], [1.998, 2.898, 11.042], [1.998, 4.307, 9.038], [3.995, 0.081, 13.036], [3.995, 1.463, 15.043], [1.997, 2.843, 15.001], [1.997, 4.313, 13.048], [3.995, 0.014, 16.962], [3.995, 1.328, 19.042], [1.997, 2.737, 19.037], [1.997, 4.19, 17.042], [3.995, -0.074, 21.041], [3.995, 1.338, 23.04], [1.998, 2.753, 23.029], [1.997, 4.161, 21.027], [3.995, -0.073, 25.04], [3.995, 1.335, 27.045], [1.998, 2.75, 27.032], [1.998, 4.162, 25.032], [3.995, -0.089, 29.038], [3.995, 1.363, 31.035], [1.998, 2.839, 31.116], [1.998, 4.151, 29.033]]}, "run_times": ["r²SCAN+rVV10 relaxation of a strained layer in VASP, 2 runs (4 atoms): 62 to 89 s each on 16 vCPUs (AMD EPYC, Intel Xeon).", "r²SCAN and HSE06 levels of a strained layer in VASP, 2 runs (4 atoms): 31 to 162 s each on 16 vCPUs (AMD EPYC, Intel Xeon).", "r²SCAN levels of a strained layer, without and with spin–orbit coupling, in VASP, 2 runs (4 atoms): 34 to 37 s each on 16 vCPUs (Intel Xeon).", "r²SCAN relaxation of the superlattice in VASP (32 atoms): 700 s on 16 vCPUs (AMD EPYC)."]}